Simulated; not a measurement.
{"formula": "Sc3CrO6", "space_group": "R-3", "property": "band gap and magnetic moments under pressure", "method": {"name": "r²SCAN+U (U = 1 eV on Cr), from cells of slightly less and more volume with the shape and atoms relaxed, at 0 K", "program": "dft", "known_error": "In our tests of r²SCAN on nine mostly stiff crystals without moments, the gap's dE/d ln V was on average 1.0 eV from the measured one and its dE/dP 7 meV per GPa, though a soft crystal's error per GPa can be many times that, and those tests say nothing of a magnet's slopes."}, "notes": ["The remaining notes are on the crystal's structure and ground state.", "In our tests on oxides, the gap in r²SCAN with a U missed measured ones by 0.5 eV on average, and was about as often too wide as too narrow.", "r²SCAN+U can choose the wrong magnetic order, or give one to a crystal that really has none."], "caution": "Some of these results are doubtful; see the notes after them.", "values": {"gap_slope_with_pressure_meV_per_GPa": 4.3, "gap_slope_with_log_volume_eV": -0.83, "least_direct_gap_slope_with_log_volume_eV": -0.83, "log_moment_slope_with_log_volume": 0.14, "hydrostatic_bulk_modulus_GPa": 191}, "structure": {"cell": {"a": 8.773, "c": 10.225}, "sites": [["Sc", "18f", 0.0426, 0.2673, 0.2051], ["Cr", "3a", 0, 0, 0], ["Cr", "3b", 0, 0, 0.5], ["O", "18f", 0.0247, 0.2087, 0.4009], ["O", "18f", 0.0274, 0.1867, 0.8784]], "relaxed_in": "r²SCAN+U (U = 1 eV on Cr)", "starting_structure": "a calculated one from the Alexandria database"}, "ground_state": {"method": "r²SCAN+U", "program": "dft", "energy_above_hull_meV_per_atom": 0, "band_gap_eV": 3.26, "magnetic_order": "ferromagnetic", "kind_of_order_is_decided_in_this_method": false}, "notes_on_the_results": {"notes": ["With 2% less and more volume (steps of 0.02 in ln V), and the shape and atoms relaxed, in the same magnetic order, the pressure changes by +3.98 and −3.67 GPa, which is a bulk modulus of 191 GPa. Each 1% of volume changes a by 0.31% and c by 0.39%.", "The r²SCAN+U gap changes by +16 meV when squeezed and by −17 meV when stretched, so dE/d ln V is −0.83 eV and dE/dP is 4.3 meV per GPa.", "The gap stays direct, so the least direct gap has nearly the same slope.", "The integral of the spin density's size, which is 0.32 μB per atom, changes by −0.26% when squeezed and by +0.28% when stretched, so d ln m/d ln V is 0.14. The net moment doesn't change.", "A slope of under 1 eV in the volume is within the method's error, so even its sign is unsure.", "The remaining notes are on the crystal's structure and ground state.", "The magnetic order is undecided, since the lowest states are too close to rank with confidence.", "The gap depends on the order: in r²SCAN+U and on the same k-points, another state, with opposed spins and no net moment, has a gap that is 0.24 eV wider."]}, "run_times": {"this_property": ["r²SCAN+U relaxation in a fixed cell, 5 runs (20 atoms, 196 k-points, spin-polarised): from 19 s (2 steps) to 42 s (5 steps) on 16 vCPUs (AMD EPYC), summing to 2.3 min.", "r²SCAN+U single point with band energies, 3 runs (20 atoms, 196 k-points, bands at 40 k-points, spin-polarised): 15 s each on 16 vCPUs (AMD EPYC), summing to 45 s.", "Together these used 49 vCPU-minutes."]}}